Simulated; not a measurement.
{"formula": "RbLiBeTe2", "space_group": "I-4m2", "property": "electric field gradients and quadrupole couplings", "method": {"name": "r²SCAN+rVV10", "program": "dft", "known_error": "In our tests on 74 crystals, 83 quadrupole couplings of various elements lay typically 10% from the measured ones, and within 25% four times in five, though small ones can be far off."}, "notes": ["The gradients are for atoms at rest. Vzz is the tensor's principal value of largest size. A coupling is the size of eQVzz/h, for the isotope's tabulated quadrupole moment Q (Stone, IAEA, INDC(NDS)-0833, 2021).", "Spin–orbit coupling is left out, which can move the gradients at and beside Te. In our tests it moved some heavy elements' by next to nothing, and Bi's in Bi₂Se₃ by over half.", "The remaining notes are on the crystal's structure and ground state.", "The gap in r²SCAN+rVV10 is typically 20 to 30% too narrow, by our tests.", "With spin–orbit coupling a gap in r²SCAN+rVV10 is usually too narrow, so it needn't be nearer the real one than the gap without."], "caution": "Some of these results are doubtful; see the notes after them.", "values": {"sites": {"Rb": {"Vzz_1e21_V_per_m2": -1.42, "asymmetry": 0.0, "isotope": "87Rb", "quadrupole_coupling_size_MHz": 4.58, "highest_NQR_line_MHz": 2.29}, "Li": {"Vzz_1e21_V_per_m2": -0.032, "asymmetry": 0.0, "Vzz_axis": "along c", "isotope": "7Li", "quadrupole_coupling_size_MHz": 0.031, "highest_NQR_line_MHz": 0.015}, "Be": {"Vzz_1e21_V_per_m2": 0.07, "asymmetry": 0.0, "isotope": "9Be", "quadrupole_coupling_size_MHz": 0.09, "highest_NQR_line_MHz": 0.045}, "Te": {"Vzz_1e21_V_per_m2": -25.2, "asymmetry": 0.88}}}, "structure": {"cell": {"a": 4.25, "c": 14.922}, "sites": [["Rb", "2a", 0, 0, 0], ["Li", "2c", 0, 0.5, 0.25], ["Be", "2d", 0, 0.5, 0.75], ["Te", "4e", 0, 0, 0.3502]], "relaxed_in": "r²SCAN+rVV10", "starting_structure": "a calculated one, made by putting other elements into a structure from the Materials Project or the Crystallography Open Database and relaxing it with the learned potential PET-OMat"}, "ground_state": {"method": "r²SCAN+rVV10", "program": "dft", "energy_above_hull_meV_per_atom": 26, "magnetic_order": "none"}, "notes_on_the_results": {"notes": ["Where the asymmetry is near 1, Vzz's sign and axis say little."]}, "run_times": {"this_property": ["r²SCAN+rVV10 single point with electric field gradients (5 atoms, 288 k-points): 6 s on 4 vCPUs (AMD EPYC)."]}}